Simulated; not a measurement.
{"formula": "TiCoCu", "space_group": "I4mm", "property": "relaxed structure and formation energy", "method": {"name": "r²SCAN", "program": "dft", "known_error": "On magnetic metals in our tests, it missed measured formation enthalpies by 0.08 eV per atom and volumes by 2% on average. Its competing phases and elements may have used any of our builds. Put on one zero, their energies agreed within 0.13 meV per atom in nine of ten, but about one magnetic run in fifty ended in another state."}, "notes": ["A learned potential took the relaxation's first steps, and DFT finished it. No distortion of lower symmetry was looked for, except any that an order of spins or orbitals brings, so the crystal may be unstable against one.", "The hull is built from a list of measured and predicted phases of these elements, in the same method. Most of those were relaxed by a learned potential and then loosely by DFT, which in a few left the potential's cell as it was.", "In our tests the cohesive energies of 22 transition metals missed by 0.4 eV per atom on average, and a compound carries its elements' errors in proportion.", "The states at the Fermi level are averaged over about 0.1 eV.", "The formation energy is relative to ω-Ti (lower in r²SCAN than its usual form), ferromagnetic fcc Co (lower in r²SCAN than its usual form) and fcc Cu.", "r²SCAN puts the magnetic metals Cr, Fe and Co too low in energy beside many of their compounds, so one that has been made can seem unstable, most of all where that element is among its competing phases. In our tests, the formation energies of CoSb, Co₂P, Zr₂Co, HfCo₂, FeGe, FeSi and Cr₃Si lay about 0.1 to 0.2 eV per atom above measured ones, but those of Pt's alloys with Cr or Fe (CrPt₃, FePt, FePt₃ and Fe₃Pt) lay about as far below.", "r²SCAN can give a metal moments that are too large, or that the real one lacks, and can choose the wrong order."], "structure": {"cell": {"a": 3.064, "c": 8.133}, "sites": [["Ti", "2a", 0, 0, 0], ["Co", "2a", 0, 0, 0.344], ["Cu", "2a", 0, 0, 0.6776]], "relaxed_in": "r²SCAN", "before_relaxation": {"source": "a guess, made by putting other elements into another crystal's structure, and relaxing or resizing it with learned potentials", "space_group": "I4mm", "cell": {"a": 3.057, "c": 8.053}, "sites": [["Ti", "2a", 0, 0, 0], ["Co", "2a", 0, 0, 0.3442], ["Cu", "2a", 0, 0, 0.6769]]}}, "values": {"formation_energy_eV_per_atom": -0.172, "energy_above_hull_meV_per_atom": 100, "cohesive_energy_eV_per_atom": 4.61, "band_gap_eV": 0.0, "states_at_fermi_level_per_eV_per_atom": 0.66, "unenhanced_sommerfeld_coefficient_mJ_per_K2_per_mol_of_atoms": 1.55, "density_g_per_cm3": 7.41, "volume_Å3_per_atom": 12.72, "magnetic_order": "ferromagnetic", "kind_of_order_is_decided_in_this_method": true, "net_moment_μB_per_formula_unit": 0.71, "dimensions_of_bonding": 3, "is_polar": true, "nearest_neighbours_Å": {"Ti–Co": 2.51, "Co–Cu": 2.55}, "neighbours": {"Ti": "5 Co (4 at 2.51 and 1 at 2.80 Å), 5 Cu (4 at 2.60 and 1 at 2.62 Å) and 4 Ti at 3.06 Å", "Co": "5 Ti (4 at 2.51 and 1 at 2.80 Å) and 5 Cu (4 at 2.55 and 1 at 2.71 Å)", "Cu": "5 Co (4 at 2.55 and 1 at 2.71 Å) and 5 Ti (4 at 2.60 and 1 at 2.62 Å)"}, "shortest_distances_of_other_pairs_Å": {"Co–Co": 3.06, "Cu–Cu": 3.06}, "lowest_mixture_of_other_formulas": [{"formula": "TiCo", "space_group": "Pm-3m", "share_of_atoms": 0.667, "formation_energy_eV_per_atom": -0.408, "structure_is_from": "the Materials Project"}, {"formula": "Cu", "share_of_atoms": 0.333}], "energy_above_that_mixture_meV_per_atom": 100}, "notes_on_the_results": {"notes": ["Another structure of this formula, one from Alexandria in space group Cmcm, lies 36 meV per atom below the crystal. That structure has a formation energy of −0.208 eV per atom and 12.5 Å³ per atom, and is listed with 6 atoms in its primitive cell. On its own mesh of k-points, that structure's gap is zero in r²SCAN.", "The relaxed crystal is itself among the listed phases, one built by analogy with a form of TiNiCu."]}, "run_times": {"relaxation_and_ground_state": ["The learned potential PET-OMat, first guess at the structure, which DFT may not use (3 atoms): 7 s on 4 vCPUs (Intel Xeon).", "r²SCAN single point, 2 runs (3 atoms, spin-polarised): 18 s (243 k-points) and 21 s (1,125 k-points, light settings) on 4 vCPUs (Intel Xeon).", "r²SCAN relaxation (3 atoms, 972 k-points, spin-polarised, 6 steps): 17 s on 4 vCPUs (Intel Xeon).", "r²SCAN relaxation, 3 runs (spin-polarised): from 26 s (6 atoms, 2,700 k-points, 4 steps) to 67 s (12 atoms, 288 k-points, 5 steps) on 16 vCPUs (Intel Xeon), summing to 2.2 min.", "r²SCAN single point, 10 runs (light settings): from 7 s (3 atoms, 1,125 k-points) to 48 s (6 atoms, 588 k-points, spin-polarised) on 4 vCPUs (Intel Xeon), summing to 3.1 min.", "r²SCAN single point, 5 runs (spin-polarised): from 21 s (6 atoms, 2,700 k-points) to 45 s (12 atoms, 576 k-points, light settings) on 16 vCPUs, summing to 2.4 min.", "r²SCAN single point with band energies (3 atoms, 5,400 k-points, bands at 460 k-points, spin-polarised): 90 s on 4 vCPUs (Intel Xeon).", "Together these used 97 vCPU-minutes."]}}